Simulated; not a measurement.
{"formula": "TaFe4In", "space_group": "F-43m", "property": "plasma frequency and Fermi velocity", "method": {"name": "r²SCAN", "program": "The DFT code and BoltzTraP2 26.3.1", "known_error": "In our tests on 28 metals, its plasma frequencies missed the measured ones by 13% in the median and were mostly too high, most of all in the magnets Fe and FeSn, at 1.7 and 2.6 times the measured."}, "notes": ["BoltzTraP2 interpolated the bands from 1330 irreducible k-points. The sums over the Fermi surface are at 300 K, without spin–orbit coupling. The plasma frequency is Drude's, unscreened. All electrons are taken to have one mean free path λ, which isn't calculated. Correlations that make electrons heavier are left out.", "These are the figures of the magnetic order that is given, and can change much with that order.", "The remaining notes are on the crystal's structure and ground state.", "r²SCAN puts the magnetic metals Cr, Fe and Co too low in energy beside many of their compounds, so one that has been made can seem unstable, most of all where that element is among its competing phases.", "The magnetic orders were compared without spin–orbit coupling, which is strong on Ta, and can change which is lowest.", "r²SCAN can give a metal moments that are too large, or that the real one lacks, and can choose the wrong order."], "structure": {"cell": {"a": 6.918}, "sites": [["Ta", "4a", 0, 0, 0], ["Fe", "16e", 0.6253, 0.6253, 0.6253], ["In", "4c", 0.25, 0.25, 0.25]], "relaxed_in": "r²SCAN", "starting_structure": "a calculated one from the Alexandria database"}, "values": {"plasma_frequency_eV": 2.16, "rms_fermi_velocity_1e5_m_per_s": 2.72, "resistivity_times_mean_free_path_1e-16_ohm_m2": 31.6, "spin_polarisation_of_current_percent": 57}, "ground_state": {"method": "r²SCAN", "program": "dft", "energy_above_hull_meV_per_atom": 36, "magnetic_order": "ferrimagnetic"}, "notes_on_the_results": {"notes": ["The mean plasma frequency is 1.91 eV for the majority spin and 1.01 eV for the minority spin, which add in squares. In these sums the two spins have 0.19 and 0.15 states per eV and atom, with root-mean-square velocities of 3.22 and 1.92 × 10⁵ m/s. With one relaxation time, the current's spin polarisation is 57%, in favour of the majority spin."]}, "run_times": {"this_property": ["r²SCAN single point with band energies, 2 runs (6 atoms, 10×10×10 k-mesh, spin-polarised): 16 s (bands at 45 k-points) and 22 s (bands at 104 k-points) on 4 vCPUs (AMD EPYC).", "r²SCAN single point with band energies, 8 runs (6 atoms, 10×10×10 k-mesh, spin-polarised): from 14 s (bands at 220 k-points) to 20 s (bands at 665 k-points) on 16 vCPUs, summing to 2.3 min.", "BoltzTraP2, band interpolation and Boltzmann transport, 5 runs (6 atoms, 10 bands): from 5 s (104 irreducible k-points) to 39 s (1,330 irreducible k-points) on 4 vCPUs (AMD EPYC), summing to 74 s.", "Together these used 44 vCPU-minutes."]}}